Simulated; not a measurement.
{"formula": "Zn2SnGeN4", "space_group": "I-4", "property": "Raman spectrum", "method": {"name": "harmonic modes at Γ, from force constants, Born charges and Raman tensors by perturbation theory in r²SCAN, with Placzek's formula for a powder's areas at 532 nm and 300 K, off resonance", "program": "The DFT code, with our own scripts for the modes, their symmetries and their areas", "known_error": "In our tests on 40 insulators, half of 110 measured Raman lines were met within 1.4%, and nine in ten within 7%; the line of largest area was the one that is measured strongest in 8 of 10 crystals (whose spectra we took from memory), and no efficiency was set against a measured one."}, "notes": ["Strongest means of largest area. Widths aren't calculated, and a narrow line may stand taller.", "Only a few kinds of bond are examined in naming a mode's motion, so it may also stretch others.", "Stability away from Γ wasn't calculated.", "The values leave out spin–orbit coupling.", "The remaining notes are on the crystal's structure and ground state.", "The gap in r²SCAN is typically 20 to 30% too narrow, by our tests."], "caution": "Some of these results are doubtful; see the notes after them.", "values": {"lines_allowed_by_symmetry": 15, "strongest_line_cm-1": 587, "strongest_line_percent_of_area": 87, "strongest_line_efficiency_1e-9_per_cm_per_sr": 2200, "total_efficiency_1e-9_per_cm_per_sr": 2500, "lines": [{"frequency_cm-1": 155, "symmetry": "E", "area_percent_of_strongest": 2, "kinetic_energy_and_motion": "Zn 71%, Sn 18%"}, {"frequency_cm-1": 161, "symmetry": "B", "area_percent_of_strongest": "<1", "kinetic_energy_and_motion": "Zn 64%, Sn 32%"}, {"frequency_cm-1": 172, "symmetry": "B", "area_percent_of_strongest": "<1", "kinetic_energy_and_motion": "Zn 74%, Ge 19%"}, {"frequency_cm-1": 199, "symmetry": "E", "area_percent_of_strongest": "<1", "kinetic_energy_and_motion": "Zn 51%, Sn 32%"}, {"frequency_cm-1": 259, "symmetry": "E", "area_percent_of_strongest": "<1", "kinetic_energy_and_motion": "Ge 45%, Zn 37%"}, {"frequency_cm-1": 313, "symmetry": "B", "area_percent_of_strongest": "<1", "kinetic_energy_and_motion": "Ge 48%, Sn 27%, Zn 21%"}, {"frequency_cm-1": 458, "symmetry": "E", "area_percent_of_strongest": "<1", "kinetic_energy_and_motion": "N 89%"}, {"frequency_cm-1": 463, "symmetry": "B", "area_percent_of_strongest": "<1", "kinetic_energy_and_motion": "N 87%"}, {"frequency_cm-1": 538, "symmetry": "A", "area_percent_of_strongest": "<1", "kinetic_energy_and_motion": "N 100%"}, {"frequency_cm-1": 549, "symmetry": "E", "area_percent_of_strongest": 4, "kinetic_energy_and_motion": "N 87%"}, {"frequency_cm-1": 587, "symmetry": "A", "area_percent_of_strongest": 100, "kinetic_energy_and_motion": "N 100%"}, {"frequency_cm-1": 630, "symmetry": "B", "area_percent_of_strongest": 2, "kinetic_energy_and_motion": "N 96%"}, {"frequency_cm-1": 676, "symmetry": "E", "area_percent_of_strongest": 4, "kinetic_energy_and_motion": "N 93%; stretches Ge–N"}, {"frequency_cm-1": 686, "symmetry": "B", "area_percent_of_strongest": 2, "kinetic_energy_and_motion": "N 93%; stretches Ge–N"}, {"frequency_cm-1": 720, "symmetry": "A", "area_percent_of_strongest": "<1", "kinetic_energy_and_motion": "N 100%; stretches Ge–N"}], "optical_modes_by_where_symmetry_allows_them": {"Raman": "3A", "Raman and infrared": "6B + 6E"}, "mean_electronic_permittivity": 6.43}, "structure": {"cell": {"a": 4.647, "c": 9.166}, "sites": [["Zn", "2a", 0, 0, 0], ["Zn", "2c", 0, 0.5, 0.25], ["Sn", "2b", 0, 0, 0.5], ["Ge", "2d", 0, 0.5, 0.75], ["N", "8g", 0.2306, 0.2647, 0.8673]], "relaxed_in": "r²SCAN", "starting_structure": "a calculated one from the Open Quantum Materials Database"}, "ground_state": {"method": "r²SCAN", "program": "dft", "energy_above_hull_meV_per_atom": 15, "magnetic_order": "none"}, "notes_on_the_results": {"notes": ["In the vibration at 587 cm⁻¹, with the largest move of an atom taken as 0.1 Å, the first-order changes of length include +0.04 Å for Ge–N (1.87 Å long), −0.06 to −0.05 Å for Zn–N (2.03 to 2.06 Å long) and +0.07 Å for Sn–N (2.06 Å long).", "With a least direct gap of only 1.16 eV in r²SCAN, the Raman strengths are rough, and in our test a gap of 1.2 eV gave ZnO the wrong strongest line. They grow fast as a gap narrows, so any error in the gap shows in them, and a laser of 2.33 eV that is near the real gap, or above it, gives other strengths, by resonance.", "Polar modes are given at their transverse frequencies, with only the Raman area that is scattered within about 15 cm⁻¹ of those. Their longitudinal and oblique waves scatter at other frequencies, up to 756 cm⁻¹, and are left out of the lines, the total and the shares."]}, "run_times": {"this_property": ["r²SCAN DFPT Γ-point phonons, permittivity and Born charges with their ground state (8 atoms, 245 k-points, further k-points of its own for the field's response): 46 s on 16 vCPUs (AMD EPYC).", "r²SCAN DFPT Raman tensors and χ⁽²⁾ with their ground state (8 atoms, 5×5×5 k-mesh, 10×10×10 k-mesh for the density and further k-points of its own for the field's response): 4.2 min on 16 vCPUs (AMD EPYC).", "Together these used 79 vCPU-minutes."]}}